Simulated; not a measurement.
{"formula": "MgHgS2", "space_group": "P-4m2", "property": "Pockels effect", "method": {"name": "r²SCAN perturbation theory for χ⁽²⁾, the Raman tensors, the Born charges and the vibrations at Γ, in a clamped cell at 0 K and at low optical frequency", "program": "The DFT code, with our own scripts for combining those by Veithen, Gonze and Ghosez's formula", "known_error": "In our tests on ten bulk crystals with gaps over 1.5 eV in r²SCAN, a main entry was typically 16% from the measured one and 0.6 to 1.3 times it, but three or four times off against films of AlN and GaN, and other entries were rougher."}, "notes": ["r is in Voigt's notation, with x, y and z along a, b and c. Symmetry gives the entries that aren't listed, and all change sign in the inverted crystal.", "Each largest value is over all polarisations of the light and directions of the field. The field's sense, which isn't given, is the one that makes r positive, and its parts' signs follow that.", "A field E changes the refractive index n by −n³rE/2.", "The tests that give the known error had no compound of Hg.", "The values leave out spin–orbit coupling.", "The remaining notes are on the crystal's structure and ground state.", "The gap in r²SCAN is typically 20 to 30% too narrow, by our tests."], "structure": {"cell": {"a": 4.121, "c": 5.711}, "sites": [["Mg", "1a", 0, 0, 0], ["Hg", "1c", 0.5, 0.5, 0.5], ["S", "2g", 0, 0.5, 0.233]], "relaxed_in": "r²SCAN", "starting_structure": "a calculated one, made by putting other elements into a structure from the Materials Project or the Crystallography Open Database and relaxing it with the learned potential PET-OMat"}, "values": {"largest_r_pm_per_V": 8.76, "largest_n3r_pm_per_V": 116, "largest_n3r_over_the_permittivity_along_the_field_pm_per_V": 9.0, "of_the_largest_r": {"light_polarised": "at θ = 47° from z and φ = 0° from x", "field": "at θ = 75° from z and φ = 0° from x", "electrons_part_pm_per_V": 2.55, "ions_part_pm_per_V": 6.21, "clamped_permittivity_along_the_field": 13.2, "vibrations_that_give_most": [{"frequency_cm-1": 53, "part_pm_per_V": 6.36, "kinetic_energy": "42% on S, 33% on Mg and 25% on Hg"}]}, "of_the_largest_n3r_over_the_permittivity": {"light_polarised": "at θ = 51° from z and φ = 0° from x", "field": "at θ = 57° from z and φ = 0° from x", "refractive_index": 2.369, "r_pm_per_V": 8.37, "electrons_part_pm_per_V": 2.63, "ions_part_pm_per_V": 5.74, "clamped_permittivity_along_the_field": 12.4, "vibrations_that_give_most": [{"frequency_cm-1": 53, "part_pm_per_V": 5.41, "kinetic_energy": "42% on S, 33% on Mg and 25% on Hg"}]}, "r_pm_per_V": {"r51": 8.47, "r13": 4.35}, "electrons_parts_pm_per_V": {"r51": 2.33, "r13": 2.18}, "ions_parts_pm_per_V": {"r51": 6.14, "r13": 2.16}, "refractive_indices_for_light_polarised": {"across c": 2.4, "along c": 2.323}}, "ground_state": {"method": "r²SCAN", "program": "dft", "energy_above_hull_meV_per_atom": 37, "magnetic_order": "none"}, "notes_on_the_results": {"notes": ["The electrons' response keeps r²SCAN's own gap, which is about 1.5 eV on its k-mesh, though a mesh can miss the band edges. The cell is clamped, as above its acoustic resonances, so the part that a piezoelectric strain adds is left out.", "An assumed error of 0.06 eV/Å² in the force constants could change the largest r by about 1.05 pm/V.", "The product n³r is largest for about the same light and field as r.", "An assumed error of 0.06 eV/Å² in the force constants could change the r in the largest n³r over the permittivity by about 0.90 pm/V."]}, "run_times": {"this_property": ["r²SCAN DFPT Raman tensors and χ⁽²⁾ with their ground state (4 atoms, 144 k-points, 1,296-point k-mesh for the density and further k-points of its own for the field's response): 2.4 min on 16 vCPUs (Intel Xeon).", "r²SCAN DFPT Γ-point phonons, permittivity and Born charges with their ground state (4 atoms, 150 k-points, 700-point k-mesh for the density and further k-points of its own for the field's response): 42 s on 4 vCPUs (AMD EPYC).", "r²SCAN DFPT Γ-point phonons with their ground state (4 atoms, 576 k-points): 13 s on 16 vCPUs (AMD EPYC).", "Together these used 44 vCPU-minutes."]}}